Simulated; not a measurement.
{"formula": "LaScTaIr2", "space_group": "I-4m2", "property": "Bader charges", "method": {"name": "r²SCAN, with Bader's analysis of the density", "program": "our DFT code", "known_error": "In our tests on over 100 crystals, our DFT code's and VASP's mean charges of an element differed by 0.01 e in the median, and by about 0.3 e at most, in perchlorates, where our DFT code's match a calculation with all the electrons."}, "notes": ["A Bader charge is not an oxidation state: in a salt it's usually smaller, and in an alloy it also counts how the atoms share the space.", "Our own script averages the atoms' charges, and gives any maximum of the density on a bond between two like atoms of a non-metal or metalloid to those atoms.", "Electrons between the atoms, as in an electride, count as an atom's unless the density has a maximum there.", "The values leave out spin–orbit coupling."], "structure": {"cell": {"a": 4.45, "c": 10.831}, "sites": [["La", "2a", 0, 0, 0], ["Sc", "2c", 0, 0.5, 0.25], ["Ta", "2d", 0, 0.5, 0.75], ["Ir", "4e", 0, 0, 0.378]], "relaxed_in": "r²SCAN", "starting_structure": "a calculated one from the Alexandria database"}, "values": {"mean_charges_e": {"La": 1.5, "Sc": 1.49, "Ta": 1.01, "Ir": -2.0}, "mean_basin_volumes_Å3": {"La": 22.5, "Sc": 10.6, "Ta": 17.2, "Ir": 28.5}}, "ground_state": {"method": "r²SCAN", "program": "our DFT code", "energy_above_hull_meV_per_atom": 62, "magnetic_order": "none"}, "run_times": {"this_property": ["Our DFT code, r²SCAN single point with Bader charges (5 atoms, 864 k-points): 25 s on 4 vCPUs (AMD EPYC)."]}}